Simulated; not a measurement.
{"formula": "InTe", "space_group": "R3m", "property": "point defect", "of": {"defect": "As on Te's site", "site": ["Te", "3a", 0, 0, 0.4894]}, "method": {"name": "DD-RSH-CAM supercell at one k-point, with the atoms held where r²SCAN+rVV10 left them after a search in PBEsol, and corrected for its size", "program": "VASP 6.6.1, with our DFT code for the band gap and the permittivities, and pydefect 0.10.1 for the correction", "known_error": "Four deep acceptors' levels were 0.4 to 1.2 eV deeper than measured."}, "notes": ["Only the nearest neighbours are listed, so longer bonds may be left out.", "A shallow level's depth isn't the hybrid's own, since the model takes its mass and permittivity from the study in r²SCAN.", "The remaining notes are on the crystal's structure and ground state.", "Without spin–orbit coupling, a narrow gap in r²SCAN+rVV10 of a compound of Sb, Te, Hg or Tl can be too wide as well as too narrow."], "caution": "Some of these results are doubtful; see the notes after them.", "values": {"host_band_gap_eV": 1.25, "stable_charges": [0, -1], "transition_levels": [{"charges": "0/-1", "above_valence_band_eV": 0.03, "below_conduction_band_eV": 1.22, "kind": "shallow acceptor"}]}, "structure": {"cell": {"a": 4.312, "c": 26.659}, "sites": [["In", "3a", 0, 0, 0], ["In", "3a", 0, 0, 0.1042], ["Te", "3a", 0, 0, 0.2816], ["Te", "3a", 0, 0, 0.4894]], "relaxed_in": "r²SCAN+rVV10", "starting_structure": "a calculated one from the Open Quantum Materials Database"}, "ground_state": {"method": "r²SCAN+rVV10", "program": "our DFT code", "energy_above_hull_meV_per_atom": 0, "magnetic_order": "none"}, "notes_on_the_results": {"notes": ["Charges from +1 to −1 were calculated, in a supercell of 48 atoms whose images lie 12.6 Å apart. There, at one mean-value k-point, away from Γ, VASP relaxed nine defect structures with PBEsol, and then, with r²SCAN+rVV10, the best at each charge that the defect held. A relaxation stops, often at its first step in the second functional, once it is predicted to gain under 4 meV more in the first or 8 meV in the second, and that gain is counted. One that runs out of steps may have up to 50 meV left. The size correction (after Kumagai and Oba) uses a static permittivity of 8.7 to 11.7 by axis. Of two sites it is on the one that is lowest at a charge of −1, by 0.01 eV in PBEsol. Its other charges were started only there, and on another site its levels may differ.", "VASP then ran DD-RSH-CAM on two of the defect's structures and on the perfect cell, with the atoms held. Those are the states that were stable in r²SCAN or might become so, and the hybrid hasn't tested any other charge. The valence-band top is the perfect cell's highest level, moved by r²SCAN's step from its k-point to the true top, and the gap of 1.2 eV is DD-RSH-CAM's by our DFT code. These values leave out spin–orbit coupling, which narrows the ground state's gap by 0.10 eV. DD-RSH-CAM's share of exact exchange falls from 100% at short range to 12% at long range, which is the inverse of the crystal's electronic permittivity, and is half way between at 0.4 Å.", "As the Fermi level rises through the gap, the defect's charge goes from 0 to −1. (0/−1) is shallow: no deeper state of its hole was found, and a hydrogen-like model with a calculated band mass of 0.23 free-electron masses binds it by roughly 0.028 eV. No positive state was found to be stable in the gap.", "Counting from the valence-band top, the study from r²SCAN+rVV10's energies, in HSE06's gap of 1.0 eV, has (0/−1) shallow, about 0.028 eV from the valence-band top by a hydrogen-like model.", "At a charge of −1, it has 3 In at 2.64 Å, where Te had 3 In at 2.85 Å.", "In DD-RSH-CAM some of the charge is in a band at a charge of 0, so that state is left out.", "These further numbers aren't settled. A state at a charge of 0 isn't counted, since some of the charge is in a band. If it is counted, then by DD-RSH-CAM's own states, at 0 and −1, (0/−1) lies 0.24 eV above the valence-band top. The energy of so spread a hole depends on the cell. At its one k-point, the perfect crystal's highest filled level lies 0.19 eV below the valence-band top, and the hole gains up to 0.18 eV by exchange with itself."]}, "run_times": {"this_property": ["Our DFT code, r²SCAN DFPT permittivity and Born charges with their ground state (4 atoms, 338 k-points, further k-points of its own for the field's response): 33 s on 16 vCPUs (AMD EPYC).", "Our DFT code, RPA@r²SCAN dielectric matrix at one q-point with its ground state (4 atoms, 4 k-points, 1,284 empty bands, 150 eV screening cutoff): 16 s on 16 vCPUs (Intel Xeon).", "Our DFT code, DD-RSH-CAM single point (4 atoms, 100 k-points): 38 s on 16 vCPUs (Intel Xeon).", "Our DFT code, DD-RSH-CAM's screened stand-in single point with band energies (4 atoms, 100 k-points, bands at 2 k-points): 52 s on 16 vCPUs (Intel Xeon).", "Our DFT code, r²SCAN single point, 2 runs (4 atoms): 6 s (81 k-points) and 9 s (338 k-points) on 4 vCPUs (AMD EPYC).", "Our DFT code, r²SCAN single point with band energies, 2 runs (4 atoms, 196 k-points): 8 s (bands at 9 k-points) and 13 s (bands at 88 k-points) on 4 vCPUs (AMD EPYC).", "Our DFT code, HSE06 single point with band energies (4 atoms, 100 k-points, bands at 2 k-points): 32 s on 16 vCPUs (AMD EPYC).", "Our DFT code, r²SCAN single point with band energies (4 atoms, 196 k-points, bands at 4 k-points): 9 s on 4 vCPUs (Intel Xeon).", "Our DFT code, r²SCAN DFPT Γ-point phonons, permittivity and Born charges with their ground state (4 atoms, 338 k-points, further k-points of its own for the field's response): 52 s on 16 vCPUs (AMD EPYC).", "pydefect, finite-size charge corrections, 9 runs: 2 to 3 s each on 4 vCPUs (AMD EPYC), summing to 19 s.", "Its runs, timed or not, include those on the perfect crystal, and the semilocal search for the defect's structures."]}}